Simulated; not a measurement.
{"formula": "B2O3", "space_group": "Cmc2_1", "property": "lattice thermal conductivity", "of": {"temperature_K": 600}, "method": {"name": "the phonons' Boltzmann equation with three-phonon, four-phonon and isotope scattering, and wave-like tunnelling between branches, on forces from r²SCAN", "program": "The DFT code, phono3py 4.13 and FourPhonon 1.3, with our own scripts for the force constants", "known_error": "In our test of r²SCAN near 300 K on 44 crystals that are bonded in three dimensions, it lay typically 13% above single crystals' measured values and 50% above polycrystals', and one in ten was off by a factor of 2."}, "notes": ["The conductivity is a mean over directions, for the perfect lattice as it is at 0 K, whether or not that survives to this temperature.", "The force constants were fitted to the forces in 142 randomly displaced supercells, with Born charges found by perturbation theory with r²SCAN.", "The strongest bonds set the cubic forces' share, which says little of a loosely held atom.", "The carriers' medians are weighted by the heat that each mode carries, and that of the free path needn't be the product of the other two. These medians follow whichever modes still carry the heat, so more scattering can raise them.", "Branches are counted from the lowest at each wavevector.", "The phonons' mesh has 990 wavevectors, and a listed mode's share of the heat is that of all its equivalent wavevectors together. The modes nearest Γ also stand for the longer waves that the mesh misses, so their shares, and those of the lowest frequencies, depend on the mesh.", "Tunnelling between branches is in the conductivity, and is left out of the shares of the heat and of the medians.", "The grains' walls are taken to scatter every phonon. The values by axis within one grain have the bulk crystal's tunnelling.", "An element's sites are numbered in the order in which the structure lists them.", "Wavevectors q are in the reciprocal axes of the conventional cell.", "The remaining notes are on the crystal's structure and ground state.", "The measured crystal that matches it was made under high pressure, and may be only metastable at normal pressure.", "A real form can lie above another if it is made at high pressure or temperature. DFT can also misrank two forms, as r²SCAN puts rutile above anatase, and hcp Co above bcc.", "The gap in r²SCAN is typically 20 to 30% too narrow, by our tests."], "caution": "The crystal's structure or ground state is in some doubt; see the notes after the results.", "structure": {"cell": {"a": 7.809, "b": 4.617, "c": 4.132}, "sites": [["B", "8b", 0.1651, 0.1591, 0], ["O", "4a", 0, 0.2453, 0.9325], ["O", "8b", 0.2091, 0.1304, 0.3505]], "relaxed_in": "r²SCAN", "starting_structure": "a measured one from the Crystallography Open Database"}, "values": {"conductivity_W_per_m_K": 39, "conductivity_by_axis_W_per_m_K": {"a": 42, "b": 35, "c": 41}, "isotopically_pure_conductivity_W_per_m_K": 40, "conductivity_in_100_nm_grains_W_per_m_K": 25, "conductivity_by_axis_within_one_100_nm_grain_W_per_m_K": {"a": 28, "b": 22, "c": 26}, "frequency_below_which_heat_is_carried_in_100_nm_grains_cm-1": {"50%": 240, "90%": 582}, "percent_of_heat_by_the_lowest_three_branches_in_100_nm_grains": 62, "lattice_thermal_diffusivity_mm2_per_s": 9.2, "isochoric_heat_capacity_MJ_per_m3_K": 4.27, "heat_carriers": {"median_free_path_nm": 35, "median_speed_km_per_s": 6.4, "median_lifetime_ps": 5.4, "percent_of_heat_capacity_that_carries_half_the_heat": 1.5}, "frequency_below_which_heat_is_carried_cm-1": {"50%": 190, "90%": 481}, "percent_of_heat_by_frequency_cm-1": {"0 to 100": 21, "100 to 200": 33, "200 to 300": 21, "300 to 400": 10, "400 to 500": 5, "500 to 600": 3, "600 to 700": 2, "over 700": 4}, "percent_of_heat_by_branch": {"1": 27, "2": 27, "3": 20, "4": 4, "5": 4, "6": 3, "7 to 30": 15}, "modes_that_carry_the_most_heat": [{"branch": 3, "at": "q = (1/5, 0, 0)", "equivalent_wavevectors": 2, "frequency_cm-1": 107, "speed_km_per_s": 12, "lifetime_ps": 25, "percent_of_heat": 2.2}, {"branch": 2, "at": "q = (1/5, 0, 1/11)", "equivalent_wavevectors": 4, "frequency_cm-1": 96, "speed_km_per_s": 8.4, "lifetime_ps": 28, "percent_of_heat": 1.9}, {"branch": 1, "at": "q = (0, 0, 1/11)", "equivalent_wavevectors": 2, "frequency_cm-1": 49, "speed_km_per_s": 6.7, "lifetime_ps": 88, "percent_of_heat": 1.9}, {"branch": 2, "at": "q = (1/5, 1/9, 1/11)", "equivalent_wavevectors": 8, "frequency_cm-1": 111, "speed_km_per_s": 7.5, "lifetime_ps": 19, "percent_of_heat": 1.8}, {"branch": 3, "at": "q = (0, 0, 1/11)", "equivalent_wavevectors": 2, "frequency_cm-1": 95, "speed_km_per_s": 12, "lifetime_ps": 24, "percent_of_heat": 1.8}, {"branch": 3, "at": "q = (1/5, 0, 1/11)", "equivalent_wavevectors": 4, "frequency_cm-1": 126, "speed_km_per_s": 11, "lifetime_ps": 14, "percent_of_heat": 1.6}, {"branch": 1, "at": "q = (0, 1/9, 1/11)", "equivalent_wavevectors": 4, "frequency_cm-1": 75, "speed_km_per_s": 6.8, "lifetime_ps": 36, "percent_of_heat": 1.5}, {"branch": 1, "at": "q = (1/5, 1/9, 1/11)", "equivalent_wavevectors": 8, "frequency_cm-1": 98, "speed_km_per_s": 7.1, "lifetime_ps": 17, "percent_of_heat": 1.5}], "heat_capacity_weighted_anharmonic_linewidth_percent_of_frequency": 1.0, "cubic_forces_at_classical_thermal_displacements_percent_of_harmonic": 14, "four_phonon_percent_of_heat_carrying_phonons_scattering": 5, "tunnelling_percent_of_conductivity": 2}, "ground_state": {"method": "r²SCAN", "program": "dft", "energy_above_hull_meV_per_atom": 11, "magnetic_order": "none"}, "notes_on_the_results": {"notes": ["The conductivity would be 5% higher without four-phonon scattering, and 1% lower in the relaxation-time approximation.", "Our own correction for the longest sound waves, which phono3py's mesh samples poorly, gives 11% of the conductivity.", "Tunnelling isn't calculated again for the mean values without four-phonon scattering, with one isotope of each element and in grains, but is held at 0.83 W/(m K).", "By the fitted force constants, the lowest optical mode at Γ is 289 cm⁻¹, with 92% of its kinetic energy on O (49% on O1 and 43% on O2); and the lowest mode of the waves that double the cell, at the zone-boundary point q = (1, 0, 0), is 127 cm⁻¹, with 75% of its kinetic energy on O (70% on O2) and 25% on B.", "A separate calculation of its harmonic spectrum, by frozen waves, found no imaginary mode at its own wavevectors.", "The remaining notes are on the crystal's structure and ground state.", "The crystal lies 11 meV per atom above another structure of this formula, a measured one (COD 1510796) in space group P3_121."]}, "run_times": {"this_property": ["Drawing of randomly displaced supercells: 2 s on 4 vCPUs (AMD EPYC).", "r²SCAN single point, 144 runs: from 5 s (30 atoms, 2×2×2 k-mesh) to 19 s (50 atoms, 12 k-points) on 4 vCPUs (AMD EPYC), summing to 24 min.", "r²SCAN single point, 2 runs (50 atoms, 16 k-points): 8 to 9 s each on 16 vCPUs (AMD EPYC).", "r²SCAN DFPT permittivity and Born charges with their ground state (10 atoms, 120 k-points, further k-points of its own for the field's response): 10 s on 4 vCPUs (AMD EPYC).", "phono3py and FourPhonon, phonon Boltzmann transport with three-phonon scattering and randomly sampled four-phonon processes, after a fit of force constants to given forces (10 atoms, 990 three-phonon q-points): 5.2 min on 16 vCPUs (Intel Xeon).", "Together these used 3.1 vCPU-hours."]}}